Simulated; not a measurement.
{"formula": "VSi2", "space_group": "P6_222", "property": "surface energy and work function", "of": {"face": "(1 0 -1 0)", "termination": "half a plane of V, with 2 Si at 0.64 Å beneath it as cut"}, "method": {"name": "r²SCAN on a slab", "program": "dft", "known_error": "In our r²SCAN tests on four faces of Fe and Ni, work functions were 0.25 to 1.0 eV too low, and Fe's mean surface energy matched measurement; other magnets' are untested."}, "notes": ["The slab was started in the crystal's magnetic order, and no other was tried at the face.", "The surface stress is rough: in our test on one face of a metal, it went from 0.8 to 1.9 N/m with the mesh and the thickness.", "The cut leaves half of one plane on each side, and a face that ends in a whole plane can have very different values. The measurements needn't be of this ending.", "The cut breaks 31.4 V–Si (2.49 to 2.65 Å), 24.4 Si–Si (2.46 to 2.65 Å) and 7.0 V–V (3.09 Å) bonds per nm², for the two new faces together.", "The slab is bare and stoichiometric. A learned potential (PET-OMat) chose its cut and starting positions, from which r²SCAN relaxed it. A reconstruction may have been missed, and no other thickness was tried."], "caution": "The crystal's structure or ground state is in some doubt; see the notes after the results.", "structure": {"cell": {"a": 4.53, "c": 6.325}, "sites": [["V", "3c", 0.5, 0, 0], ["Si", "6i", 0.1626, 0.3252, 0]], "relaxed_in": "r²SCAN", "starting_structure": "a calculated one from the Materials Project", "slab": {"atoms": 54, "thickness_A": 11.8, "surface_cell": {"a": 4.53, "b": 12.65, "gamma": 90.0}}}, "values": {"surface_energy_J_per_m2": 2.34, "work_function_eV": 3.96, "tensile_surface_stress_averaged_over_directions_N_per_m": 1.3, "outer_atoms_move_out_from_slab_middle_A": {"V": -0.17}}, "measured": ["The measured work function is 4.63 eV, on a bulk sample (quoted by Drummond, 1999).", "A measured value depends on the face, and on how clean and flat the surface was.", "Measured on VSi2 (P6222): work function 3.2 eV (298 K)."], "ground_state": {"method": "r²SCAN", "program": "dft", "energy_above_hull_meV_per_atom": 0, "magnetic_order": "ferromagnetic", "kind_of_order_is_decided_in_this_method": false}, "notes_on_the_results": {"notes": ["Another cut of this face gives 2.36 J/m², as the mean of its two sides.", "The remaining notes are on the crystal's structure and ground state.", "The magnetic order is undecided, since the lowest states are too close to rank with confidence. DFT often gives a metal weak moments that the real one lacks, so this one's may not be real."]}, "run_times": {"this_property": ["The learned potential PET-OMat, first guess at the structure, which DFT may not use (9 atoms): 6 s on 4 vCPUs (AMD EPYC).", "The learned potential PET-OMat, screening and relaxations of candidate slabs, 4 runs (at most 96 atoms): from 25 s (1 face) to 1.8 min (14 faces) on 16 vCPUs, summing to 4.0 min.", "r²SCAN relaxation in a fixed cell, 6 runs (spin-polarised, cell with vacuum): from 2.1 min (18 atoms, 64 k-points, 4 steps) to 25 min (36 atoms, 40 k-points, 7 steps) on 16 vCPUs, summing to 84 min.", "r²SCAN single point, 13 runs: from 42 s (9 atoms, 1,584 k-points, spin-polarised) to 16 min (54 atoms, 60 k-points, spin-polarised, cell with vacuum) on 16 vCPUs, summing to 72 min.", "r²SCAN single point (9 atoms, 1,680 k-points): 98 s on 4 vCPUs (AMD EPYC).", "Together these used 43 vCPU-hours.", "These runs were for 5 cuts of its faces together."]}}